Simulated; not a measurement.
{"material": "amorphous In₆₀Ga₃₂Zn₈ oxide", "family": "amorphous oxide semiconductors", "design": {"base": "In", "second": "Zn", "second_percent": 8, "third": "Ga", "third_percent": 32, "fourth": null, "fourth_percent": 0}, "nominal_atomic_percent": {"Ga": 13.01, "In": 24.39, "O": 59.35, "Zn": 3.25}, "method": "One cell of this glass, which learned potentials quenched from the melt and DFT then relaxed. One cell's values scatter about the glass's. Springs kept the hot anions from pairing. So fast a quench leaves more disorder than a real glass has, and the composition may really crystallise or unmix. VASP then calculated the cells in r²SCAN+rVV10 at one k-point, without spin. A cell counts as relaxed if no force is over 0.15 eV/Å. A learned potential proposes how the ions follow a strain or a field, and directions in which it slides are pinned. That can leave one cell's modulus a fifth too high. The moduli are Voigt's averages, an upper bound. Neighbours are counted within 1.32 times the cation's usual distance to its three nearest anions, and their means are over the cations. The mean bond length averages each kind of bond's median. The formation energy is from the elements' crystals and molecules, whose runs had their own cutoff and k-meshes, with no correction. The electrons' responses are plain r²SCAN's. ε∞ is from our DFT code, by perturbation theory on a 3×3×3 mesh, with the cells as VASP had relaxed them. The ions' part of κ is VASP's, with Born charges from a finite field at one k-point. The spectrum is VASP's, of independent electrons on a 3×3×3 mesh, with the empty bands raised by HSE06's shift. Tauc's line is fitted where α is 30,000 to 200,000 per cm, and no gap is given where it ends well below the cells' lowest transitions. The index is at 633 nm, from our DFT code's ε∞, with that spectrum's dispersion.", "check_against_measurements": {"summary": "Against measurements on dense films and bulk glasses of oxides and oxynitrides, this method's mean error, and its root-mean-square error in a change, were: density 1% low and 5% (45 cases); Young's modulus 18% low and 21% (29 cases); index 1% high and 3% (34 cases); dielectric constant κ 3% low and 37% (76 cases); Tauc gap 13% low and 23% (31 cases, and 1 with no value). Over amorphous materials of all sorts, they were 1% high and 2% for 50 bond lengths, and 1% high and 13% for 53 coordination numbers. No formation energy or thermal conductivity was compared. Those cases had ε∞ from VASP's finite field at one k-point, so the index and κ with our DFT code's ε∞ haven't been compared with measurements.", "properties": {"density": {"bar": "met", "least_change_taken_as_resolved": "12%"}, "Young's modulus": {"bar": "missed, with an error in a change of 21% (23% among films), against a bar of 11% and 64% for predicting no change", "least_change_taken_as_resolved": "26%"}, "refractive index": {"bar": "missed, with an error in a change of 4.1% among films, against a bar of 3.5% and 19% for predicting no change", "least_change_taken_as_resolved": "7%"}, "dielectric constant κ": {"bar": "missed, with an error in a change of 37% (45% among films), against a bar of 15% and 90% for predicting no change", "least_change_taken_as_resolved": "57%"}, "mean bond length": {"bar": "missed, with an error in a change of 2.7% among films, against a bar of 2% and 22% for predicting no change", "least_change_taken_as_resolved": "4%"}, "mean coordination number": {"bar": "missed, with an error in a change of 13% (15% among films), against a bar of 10% and 69% for predicting no change", "least_change_taken_as_resolved": "17%"}}}, "atoms_in_the_cell": {"Ga": 13, "In": 23, "O": 58, "Zn": 4}, "density_g_per_cm3": 6.278, "youngs_modulus_gpa": 88.449, "mean_coordination": 5.075, "mean_bond_length_angstrom": 2.069, "formation_energy_ev_per_atom": -1.826, "static_dielectric_constant": 14.65, "refractive_index": 2.113, "bulk_modulus_gpa": 88.456, "shear_modulus_gpa": 33.168, "electronic_dielectric_constant": 4.225, "hse06_gap_between_levels_at_gamma_ev": 2.302, "failures": [], "structure_from_the_learned_potential": {"cubic_cell_side_angstrom": 10.807, "positions_angstrom": {"Ga": [[0.29, 7.452, 7.404], [3.044, 0.537, 0.602], [10.795, 1.16, 1.152], [9.289, 1.258, 9.109], [5.031, 4.634, 6.26], [6.162, 3.836, 0.238], [0.481, 9.219, 10.332], [3.69, 5.47, 1.855], [2.437, 6.895, 10.299], [2.375, 2.443, 5.692], [0.227, 8.686, 4.751], [3.311, 8.065, 3.568], [7.905, 2.133, 2.369]], "In": [[10.062, 1.498, 4.823], [5.568, 8.073, 0.953], [5.785, 10.492, 3.734], [7.075, 2.436, 5.516], [4.52, 2.888, 3.123], [5.953, 10.095, 6.832], [7.675, 7.485, 5.697], [7.767, 4.402, 8.14], [1.115, 3.484, 2.863], [4.481, 2.141, 8.485], [8.484, 8.873, 9.263], [2.169, 4.785, 7.859], [0.14, 7.024, 2.127], [2.348, 3.309, 10.608], [9.949, 4.72, 5.378], [1.343, 0.572, 8.382], [8.031, 5.25, 2.647], [5.593, 6.739, 8.668], [10.088, 4.334, 10.326], [3.209, 7.639, 6.769], [8.64, 9.481, 2.012], [6.222, 0.318, 10.645], [1.954, 0.097, 3.433]], "O": [[0.626, 3.021, 5.225], [4.175, 5.864, 7.382], [3.663, 3.944, 9.131], [0.412, 5.34, 3.633], [7.711, 3.638, 1.304], [9.724, 8.362, 3.292], [8.333, 0.557, 5.319], [8.425, 5.907, 4.524], [4.421, 10.127, 0.375], [5.675, 3.893, 4.668], [7.702, 9.075, 7.318], [9.094, 5.814, 9.167], [10.434, 8.617, 8.682], [6.772, 7.992, 9.96], [5.924, 3.285, 7.308], [5.232, 0.184, 8.632], [0.462, 10.528, 4.851], [2.742, 1.374, 9.802], [6.786, 6.033, 6.991], [2.379, 5.347, 0.564], [6.526, 5.131, 9.813], [1.463, 10.655, 1.341], [4.09, 7.218, 2.146], [3.777, 9.829, 3.504], [1.239, 7.811, 0.501], [2.936, 4.465, 3.212], [6.622, 9.785, 1.762], [9.583, 8.824, 0.332], [3.059, 4.126, 6.009], [6.175, 1.55, 2.749], [3.031, 1.754, 4.159], [2.739, 1.49, 7.168], [7.962, 0.073, 9.583], [5.613, 0.851, 5.519], [10.2, 0.72, 7.546], [3.53, 6.836, 4.886], [10.707, 0.546, 10.166], [7.176, 6.842, 1.606], [8.967, 0.778, 1.673], [6.281, 8.86, 4.959], [1.871, 6.801, 8.532], [0.597, 5.754, 6.515], [9.656, 5.647, 1.21], [5.638, 2.247, 10.396], [9.745, 8.145, 6.033], [0.394, 3.037, 0.881], [5.134, 4.396, 1.653], [8.68, 3.495, 6.491], [0.375, 1.567, 2.982], [3.155, 2.178, 1.517], [0.868, 3.766, 9.104], [1.47, 8.149, 3.425], [4.739, 8.583, 7.684], [2.017, 9.633, 9.301], [8.635, 2.987, 3.832], [8.731, 2.937, 9.466], [4.18, 7.461, 10.169], [1.436, 8.48, 6.308]], "Zn": [[3.948, 9.483, 9.29], [8.028, 6.404, 10.706], [9.227, 10.095, 6.57], [2.099, 5.521, 4.779]]}}, "structure_relaxed_by_dft": {"cubic_cell_side_angstrom": 10.78, "positions_angstrom": {"Ga": [[0.265, 7.411, 7.42], [3.026, 0.509, 0.591], [10.734, 1.147, 1.145], [9.278, 1.287, 9.043], [5.078, 4.682, 6.247], [6.164, 3.826, 0.223], [0.477, 9.234, 10.344], [3.668, 5.455, 1.84], [2.411, 6.879, 10.28], [2.4, 2.43, 5.67], [0.23, 8.642, 4.765], [3.326, 8.041, 3.588], [7.911, 2.126, 2.372]], "In": [[10.043, 1.481, 4.873], [5.532, 8.087, 0.957], [5.76, 10.494, 3.728], [7.056, 2.43, 5.498], [4.514, 2.897, 3.12], [5.945, 10.074, 6.813], [7.645, 7.462, 5.663], [7.763, 4.409, 8.109], [1.112, 3.454, 2.856], [4.481, 2.139, 8.451], [8.467, 8.862, 9.234], [2.176, 4.751, 7.834], [0.144, 6.991, 2.135], [2.329, 3.281, 10.581], [9.926, 4.695, 5.333], [1.349, 0.536, 8.334], [7.958, 5.265, 2.632], [5.579, 6.734, 8.659], [10.071, 4.354, 10.295], [3.179, 7.619, 6.783], [8.573, 9.395, 2.034], [6.23, 0.312, 10.607], [1.931, 0.082, 3.409]], "O": [[0.646, 3.015, 5.21], [4.147, 5.855, 7.398], [3.663, 3.932, 9.13], [0.404, 5.321, 3.603], [7.705, 3.637, 1.309], [9.703, 8.32, 3.307], [8.29, 0.535, 5.312], [8.382, 5.876, 4.513], [4.419, 10.084, 0.37], [5.694, 3.911, 4.639], [7.666, 9.01, 7.292], [9.1, 5.851, 9.101], [10.418, 8.656, 8.654], [6.752, 7.995, 9.946], [5.937, 3.285, 7.295], [5.229, 0.185, 8.608], [0.461, 10.491, 4.858], [2.732, 1.358, 9.764], [6.721, 5.991, 6.933], [2.328, 5.32, 0.571], [6.549, 5.152, 9.8], [1.426, 10.594, 1.31], [4.078, 7.201, 2.148], [3.767, 9.815, 3.483], [1.219, 7.797, 0.518], [2.928, 4.448, 3.211], [6.585, 9.807, 1.753], [9.531, 8.805, 0.338], [3.093, 4.109, 5.994], [6.173, 1.574, 2.778], [3.032, 1.731, 4.126], [2.759, 1.455, 7.139], [7.94, 0.095, 9.487], [5.579, 0.863, 5.519], [10.19, 0.747, 7.468], [3.543, 6.808, 4.905], [10.68, 0.543, 10.111], [7.182, 6.932, 1.649], [8.916, 0.741, 1.651], [6.265, 8.845, 4.915], [1.826, 6.758, 8.524], [0.609, 5.725, 6.477], [9.605, 5.654, 1.186], [5.631, 2.233, 10.366], [9.711, 8.074, 6.034], [0.372, 3.023, 0.878], [5.138, 4.405, 1.644], [8.682, 3.473, 6.482], [0.35, 1.539, 2.986], [3.14, 2.154, 1.515], [0.856, 3.738, 9.069], [1.481, 8.122, 3.434], [4.736, 8.56, 7.661], [2.027, 9.588, 9.277], [8.651, 2.972, 3.845], [8.706, 2.96, 9.448], [4.165, 7.417, 10.157], [1.418, 8.47, 6.327]], "Zn": [[3.95, 9.467, 9.257], [8.039, 6.437, 10.695], [9.204, 10.041, 6.561], [2.089, 5.502, 4.788]]}}, "run_times": ["r²SCAN response to a field in our DFT code, 4 runs (98 to 101 atoms): 26 to 36 s each on one H100."]}